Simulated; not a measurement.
{"formula": "K2CdO2", "space_group": "Pbcn", "property": "orbital make-up of the electronic states", "method": {"name": "r²SCAN, with Löwdin's projections of the states", "program": "our DFT code", "known_error": "In our tests on 61 crystals, our DFT code and VASP agreed within 0.05 eV on a centre and 1 point on a share nine times in ten, but another choice of orbitals often changes a share by 10 to 60% of itself, and typically moves a centre by 0.1 eV, or by 0.3 for an early metal's d and 0.7 for a metal's p."}, "notes": ["Our DFT code projects the states on free atoms' orbitals, made orthogonal by Löwdin's method, and our own script averages over energy, so counts and shares are approximate.", "A shell's centre is the mean energy of the middle 80% of its filled states, over all its element's atoms, and its marks are the means around their 10% and 90% points. Its count includes its share of the bonds, so a formally empty shell has one too.", "What a shell has below the lowest energy that is counted, as in the 2s bands of N, O and F, is left out, so its count can be short.", "In our tests against measurement (in arXiv:1505.05245 and arXiv:2007.11150), r²SCAN put the d states of Zn and Cd 1.6 to 3.2 eV too high.", "Energies are from the valence-band top, and states are counted down to −12 eV, or −17 for K 3p and Cd 4d. A shell may have gaps between its marks, so its centre is a mean and needn't be a level. Weight in a distant band can pull a mark far out, and the centre too.", "The shares of the highest filled and the lowest empty state are means over any states that are degenerate with them. Those within 0.3 eV can differ, since a flatter band nearby can outweigh that state.", "The remaining notes are on the crystal's structure and ground state.", "The gap of an oxide of Zn, Cd, In or tetravalent Sn in r²SCAN is often half the real one."], "caution": "Some of these results are doubtful; see the notes after them.", "values": {"filled_shells": {"K 3p": {"electrons_per_atom": 6.0, "centre_eV": -12.89, "lower_mark_eV": -13.3, "upper_mark_eV": -12.7}, "Cd 4d": {"electrons_per_atom": 10.0, "centre_eV": -6.66, "lower_mark_eV": -6.9, "upper_mark_eV": -5.8}, "O 2p": {"electrons_per_atom": 5.3, "centre_eV": -1.02, "lower_mark_eV": -3.0, "upper_mark_eV": -0.2}}, "shares_within_0.3_eV_of_the_valence_band_top_percent": {"O 2p": 89, "Cd 4d": 6, "the rest": 5}, "shares_within_0.3_eV_of_the_conduction_band_bottom_percent": {"O 2p": 17, "Cd 4d": 1, "the rest": 82}, "shares_of_the_highest_filled_state_percent": {"O 2p": 90, "Cd 4d": 6, "the rest": 3}, "shares_of_the_lowest_empty_state_percent": {"O 2p": 13, "Cd 4d": 1, "the rest": 85}}, "structure": {"cell": {"a": 9.974, "b": 6.173, "c": 6.196}, "sites": [["K", "8d", 0.1554, 0.102, 0.1087], ["Cd", "4c", 0, 0.5388, 0.25], ["O", "8d", 0.0992, 0.3003, 0.4794]], "relaxed_in": "r²SCAN", "starting_structure": "a measured one from the Crystallography Open Database"}, "ground_state": {"method": "r²SCAN", "program": "our DFT code", "energy_above_hull_meV_per_atom": 0, "magnetic_order": "none"}, "notes_on_the_results": {"notes": ["The highest energy at which K 3p holds most of the states is −12.56 eV, and the next band begins 5.45 eV above that.", "The rest of the states lies in shells that aren't named, such as most elements' outer s, or in no orbital, as between the atoms. At the conduction-band bottom it is so large that the named shells are a poor description. Most metals' empty p shells aren't projected on, so their neighbours' counts and shares take in part of that weight.", "The remaining notes are on the crystal's structure and ground state.", "Learned potentials relaxed some other structures of this formula and put them higher, and DFT didn't calculate them, so one may still be lower."]}, "run_times": {"this_property": ["Our DFT code, r²SCAN single point with density of states (20 atoms, 48 k-points, 486-point k-mesh for the density of states): 27 s on 16 vCPUs (AMD EPYC)."]}}